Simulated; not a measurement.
{"formula": "EuS", "space_group": "Fm-3m", "property": "sound speeds, the Debye temperature, and rough estimates of the thermal conductivity", "method": {"name": "Christoffel's equation for sound, starting from the crystal as relaxed in vdW-DF2", "program": "VASP 6.6.1", "run_in": "vdW-DF2", "by_quantity": ["Debye temperature, longitudinal speed of sound, transverse speed of sound: vdW-DF2, from the elastic constants"], "in_general": "The elastic constants, from strained cells in the ground state's own method, give the speeds and the Debye temperature. Cahill's model gives the conductivity of a glass, and Slack's formula a rough one for the crystal, with no scattering calculated and the anharmonicity guessed from Poisson's ratio. In our test on 51 measured crystals, with r²SCAN's elastic constants, Slack's was typically off by a factor of 2.6, either way. The ground state's own program gives the stresses. Our own scripts fit the elastic constants to them, and apply the published formulas.", "caveats": ["The ground state's runs didn't search the filling of the open d or f shell, so a state of lower energy, perhaps with a gap, may have been missed."]}, "values": {"longitudinal_sound_speed_of_a_polycrystal_in_km/s": 4.13, "shear_sound_speed_of_a_polycrystal_in_km/s": 2.51, "Debye_mean_of_the_sound_speeds_in_km/s": 2.74, "highest_sound_speed_in_any_direction_in_km/s": 4.59, "lowest_sound_speed_in_any_direction_in_km/s": 2.19, "acoustic_impedance_of_a_polycrystal_in_MRayl": 23.2, "Debye_temperature_from_the_elastic_constants_in_K": 271, "least_lattice_thermal_conductivity_at_300_K_by_Cahill's_model_in_W/(m_K)": 0.54, "lattice_thermal_conductivity_at_300_K_by_Slack's_formula_in_W/(m_K)": null}, "structure": {"cell": {"a": 6.018}, "sites": [["Eu", "4a", 0, 0, 0], ["S", "4b", 0.5, 0.5, 0.5]], "relaxed_in": "vdW-DF2", "starting_structure": "a measured one from the Crystallography Open Database"}, "notes_on_the_results": {"notes": ["Sound, from the elastic constants by VASP's vdW-DF2: in a polycrystal 4.13 km/s lengthwise and 2.51 in shear, from a bulk modulus of 48.4 GPa, a shear modulus of 35.3 GPa and a density of 5.61 g/cm³. Its acoustic impedance is 23.2 MRayl.", "The three waves' speeds in km/s are 4.59, 2.19 and 2.19 along a. Over all directions they range from 2.19 to 4.59.", "Debye temperature: 271 K, from a mean speed of 2.74 km/s, which is over the single crystal's directions and weights the slowest waves most.", "Cahill's model gives 0.54 W/(m K) at 300 K for the conductivity that its lattice would have as a glass, which is roughly the least that it could have.", "In vdW-DF2 it is a metal, whose electrons carry and scatter heat, so Slack's estimate is left out."]}, "run_times": {"this_calculation": ["The learned potential PET-OMat, finite-difference Hessian to precondition DFT's relaxation, 3 runs (2 atoms): 1 s each on 4 vCPUs (AMD EPYC), summing to 3 s.", "VASP, vdW-DF2 relaxation in a fixed cell for the elastic constants, 3 runs (2 atoms, 19×19×19 k-mesh, spin-polarised, 1 step): 2.2 to 6.7 min each on 16 vCPUs (AMD EPYC), summing to 15 min.", "Together these used 4.1 vCPU-hours."]}}